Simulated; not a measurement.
{"formula": "CaLaGe3", "space_group": "Cmcm", "property": "electric field gradients and quadrupole couplings", "method": {"name": "r²SCAN", "program": "dft", "known_error": "In our tests on 74 crystals, 83 quadrupole couplings of various elements lay typically 10% from the measured ones, and within 25% four times in five, though small ones can be far off."}, "notes": ["The gradients are for atoms at rest. Vzz is the tensor's principal value of largest size. A coupling is the size of eQVzz/h, for the isotope's tabulated quadrupole moment Q (Stone, IAEA, INDC(NDS)-0833, 2021). A site's number counts its element's sites in the structure's order."], "caution": "Some of these results are doubtful; see the notes after them.", "structure": {"cell": {"a": 4.443, "b": 27.23, "c": 4.035}, "sites": [["Ca", "4c", 0, 0.2037, 0.25], ["La", "4c", 0, 0.9254, 0.25], ["Ge", "4c", 0, 0.3178, 0.25], ["Ge", "4c", 0, 0.5273, 0.25], ["Ge", "4c", 0, 0.6249, 0.25]], "relaxed_in": "r²SCAN", "starting_structure": "a calculated one from the Alexandria database"}, "values": {"sites": {"Ca": {"Vzz_1e21_V_per_m2": 0.64, "asymmetry": 0.97, "isotope": "43Ca", "quadrupole_coupling_size_MHz": 0.628, "highest_NQR_line_MHz": 0.121}, "La": {"Vzz_1e21_V_per_m2": -7.14, "asymmetry": 0.38, "Vzz_axis": "along c", "isotope": "139La", "quadrupole_coupling_size_MHz": 35.5, "highest_NQR_line_MHz": 7.51}, "Ge1": {"Vzz_1e21_V_per_m2": -9.12, "asymmetry": 0.11, "isotope": "73Ge", "quadrupole_coupling_size_MHz": 43.2, "highest_NQR_line_MHz": 7.2}, "Ge2": {"Vzz_1e21_V_per_m2": -10.2, "asymmetry": 0.95, "isotope": "73Ge", "quadrupole_coupling_size_MHz": 48.1, "highest_NQR_line_MHz": 7.41}, "Ge3": {"Vzz_1e21_V_per_m2": -10.2, "asymmetry": 0.2, "isotope": "73Ge", "quadrupole_coupling_size_MHz": 48.3, "highest_NQR_line_MHz": 8.03}}}, "ground_state": {"method": "r²SCAN", "program": "dft", "energy_above_hull_meV_per_atom": 46, "magnetic_order": "none"}, "notes_on_the_results": {"notes": ["At Ca, Ge1, Ge2 and Ge3, a coarser mesh of k-points may change the gradient by up to a quarter, or by 0.04 × 10²¹ V/m² where it is small.", "Where the asymmetry is near 1, Vzz's sign and axis say little."]}, "run_times": {"this_property": ["r²SCAN single point with electric field gradients, 2 runs (10 atoms): 16 s (768 k-points) and 61 s (1,600 k-points) on 16 vCPUs."]}}